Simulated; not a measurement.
{"formula": "MgTiN2", "space_group": "I4_1/amd", "property": "relaxed structure and formation energy", "method": {"name": "r²SCAN", "program": "dft", "known_error": "On compounds other than oxides and halides in our tests, it missed measured formation enthalpies by 0.06 eV per atom and volumes by 1.6% on average. Its competing phases and elements may have used one too. Put on one zero, their energies agreed within 0.13 meV per atom in nine of ten, but about one magnetic run in fifty ended in another state."}, "notes": ["A learned potential took the relaxation's first steps, and DFT finished it. No distortion of lower symmetry was looked for, except any that an order of spins or orbitals brings, so the crystal may be unstable against one.", "The hull is built from a list of measured and predicted phases of these elements, in the same method. Most of those were relaxed by a learned potential and then loosely by DFT, which in a few left the potential's cell as it was.", "In our tests the cohesive energies of 22 transition metals missed by 0.4 eV per atom on average, and a compound carries its elements' errors in proportion.", "The formation energy is relative to hcp Mg, ω-Ti (lower in r²SCAN than its usual form) and N₂ molecules."], "caution": "Some of these results are doubtful; see the notes after them.", "structure": {"origin_choice": 2, "cell": {"a": 4.238, "c": 8.628}, "sites": [["Mg", "4a", 0, 0.75, 0.125], ["Ti", "4b", 0, 0.25, 0.375], ["N", "8e", 0, 0.25, 0.1373]], "relaxed_in": "r²SCAN", "before_relaxation": {"source": "a calculated one from the Alexandria database", "space_group": "I4_1/amd", "origin_choice": 2, "cell": {"a": 4.267, "c": 8.677}, "sites": [["Mg", "4a", 0, 0.75, 0.125], ["Ti", "4b", 0, 0.25, 0.375], ["N", "8e", 0, 0.25, 0.1369]]}}, "values": {"formation_energy_eV_per_atom": -1.527, "energy_above_hull_meV_per_atom": 38, "cohesive_energy_eV_per_atom": 5.52, "band_gap_eV": 0.12, "gap_is_direct": true, "least_direct_gap_eV": 0.12, "density_g_per_cm3": 4.29, "volume_Å3_per_atom": 9.69, "magnetic_order": "none", "dimensions_of_bonding": 3, "is_polar": false, "nearest_neighbours_Å": {"Ti–N": 2.05, "Mg–N": 2.12}, "neighbours": {"Mg": "6 N (4 at 2.12 and 2 at 2.26 Å) [MgN₆ octahedron]", "Ti": "6 N (2 at 2.05 and 4 at 2.12 Å), 8 Mg (4 at 3.00 and 4 at 3.02 Å) and 4 Ti at 3.02 Å [TiN₆ octahedron]", "N": "3 Ti (1 at 2.05 and 2 at 2.12 Å) and 3 Mg (2 at 2.12 and 1 at 2.26 Å)"}, "shortest_distances_of_other_pairs_Å": {"Mg–Mg": 3.02}, "lowest_mixture_of_other_formulas": [{"formula": "MgTi3N4", "space_group": "Cmmm", "share_of_atoms": 0.545, "formation_energy_eV_per_atom": -1.769, "structure_is_from": "Alexandria"}, {"formula": "Mg4TiN4", "space_group": "P-1", "share_of_atoms": 0.409, "formation_energy_eV_per_atom": -1.174, "structure_is_from": "the Materials Project"}, {"formula": "N2", "space_group": "Pa-3", "share_of_atoms": 0.045, "formation_energy_eV_per_atom": -0.016, "structure_is_from": "the Materials Project"}], "energy_above_that_mixture_meV_per_atom": -81}, "notes_on_the_results": {"notes": ["With a gap as narrow as this crystal's, r²SCAN can put the wrong valley lowest, as it does in Ge.", "Through its 6 N, Mg shares edges with 4 Mg and 8 Ti, and corners with 4 Mg (Mg–N–Mg 174°) and 2 Ti. Through its 6 N, Ti shares edges with 8 Mg and 4 Ti, and corners with 2 Mg and 4 Ti (Ti–N–Ti 174°).", "The crystal lies 38 meV per atom above another structure of this formula, one from the Materials Project in space group R-3m. That structure has a formation energy of −1.564 eV per atom and 9.8 Å³ per atom, and is listed with 4 atoms in its primitive cell. On its own mesh of k-points, that structure's gap is 0.6 eV in r²SCAN (a full calculation, which looks between those k-points, may find it up to 1 eV narrower, or closed).", "The relaxed crystal is itself among the listed phases, one built by analogy with a form of MgZrN₂.", "No lower state came from starting with parallel or opposed spins.", "The band gap is direct, at Γ.", "In r²SCAN, a gap as narrow as this crystal's is often half the real one, or less."]}, "run_times": {"relaxation_and_ground_state": ["The learned potential PET-MAD, first guess at the structure, which DFT may not use (8 atoms): 16 s on 4 vCPUs (Intel Xeon).", "r²SCAN single point, 5 runs (8 atoms): from 4 s (147 k-points, light settings) to 7 s (600 k-points) on 4 vCPUs (AMD EPYC), summing to 29 s.", "r²SCAN relaxation (8 atoms, 245 k-points, 6 steps): 8 s on 4 vCPUs (AMD EPYC).", "r²SCAN single point with band energies, 2 runs (8 atoms, 288 k-points): 5 s (bands at 3 k-points) and 9 s (bands at 153 k-points) on 4 vCPUs (AMD EPYC).", "Together these used 4.5 vCPU-minutes."]}}